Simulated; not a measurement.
{"formula": "Ta5Nb2Co6", "space_group": "R-3m", "property": "relaxed structure and formation energy", "method": {"name": "r²SCAN", "program": "dft", "known_error": "On magnetic metals in our tests, it missed measured formation enthalpies by 0.08 eV per atom and volumes by 2% on average. Its competing phases and elements may have used any of our builds. Put on one zero, their energies agreed within 0.13 meV per atom in nine of ten, but about one magnetic run in fifty ended in another state."}, "notes": ["A learned potential took the relaxation's first steps, and DFT finished it. No distortion of lower symmetry was looked for, except any that an order of spins or orbitals brings, so the crystal may be unstable against one.", "The values with spin–orbit coupling rest on a further run, with no atom moved and the spins started along c. All the others leave it out.", "The hull is built from a list of measured and predicted phases of these elements, in the same method. Most of those were relaxed by a learned potential and then loosely by DFT, which in a few left the potential's cell as it was.", "In our tests the cohesive energies of 22 transition metals missed by 0.4 eV per atom on average, and a compound carries its elements' errors in proportion.", "The states at the Fermi level are averaged over about 0.1 eV.", "A label such as Ta1 counts that element's sites, in the structure's order.", "The formation energy is relative to bcc Ta, bcc Nb and ferromagnetic fcc Co (lower in r²SCAN than its usual form).", "Our list of phases has no other structure of this formula, so none was compared.", "r²SCAN puts the magnetic metals Cr, Fe and Co too low in energy beside many of their compounds, so one that has been made can seem unstable, most of all where that element is among its competing phases. In our tests, the formation energies of CoSb, Co₂P, Zr₂Co, HfCo₂, FeGe, FeSi and Cr₃Si lay about 0.1 to 0.2 eV per atom above measured ones, but those of Pt's alloys with Cr or Fe (CrPt₃, FePt, FePt₃ and Fe₃Pt) lay about as far below.", "r²SCAN can give a metal moments that are too large, or that the real one lacks, and can choose the wrong order."], "caution": "Some of these results are doubtful; see the notes after them.", "values": {"formation_energy_eV_per_atom": -0.141, "energy_above_hull_meV_per_atom": 40, "cohesive_energy_eV_per_atom": 6.37, "band_gap_eV": 0.0, "states_at_fermi_level_per_eV_per_atom": 0.89, "unenhanced_sommerfeld_coefficient_mJ_per_K2_per_mol_of_atoms": 2.09, "density_g_per_cm3": 12.94, "volume_Å3_per_atom": 14.25, "magnetic_order": "antiferromagnetic", "kind_of_order_is_decided_in_this_method": false, "net_moment_μB_per_formula_unit": 0.0, "formation_energy_with_spin_orbit_eV_per_atom": -0.147, "band_gap_with_spin_orbit_eV": 0.0, "states_at_fermi_level_with_spin_orbit_per_eV_per_atom": 0.9, "dimensions_of_bonding": 3, "is_polar": false, "nearest_neighbours_Å": {"Co–Co": 2.42, "Ta–Co": 2.54, "Ta–Ta": 2.64, "Ta–Nb": 2.74}, "neighbours": {"Ta1": "6 Co at 2.54 Å and 6 Nb at 2.87 Å [icosahedron]", "Ta2": "6 Co at 2.71 Å and 9 Ta (3 at 2.85, 3 at 3.14 and 3 at 3.15 Å)", "Ta3": "7 Ta (1 at 2.64, 3 at 3.14 and 3 at 3.15 Å), 6 Co at 2.66 Å and 1 Nb at 2.74 Å", "Nb": "4 Ta (1 at 2.74 and 3 at 2.87 Å), 9 Co (3 at 2.77 and 6 at 3.03 Å) and 3 Nb at 2.92 Å", "Co": "4 Co (2 at 2.42 and 2 at 2.53 Å), 5 Ta (1 at 2.54, 2 at 2.66 and 2 at 2.71 Å) and 3 Nb (1 at 2.77 and 2 at 3.03 Å) [icosahedron]"}, "lowest_mixture_of_other_formulas": [{"formula": "TaCo", "space_group": "Pm-3m", "share_of_atoms": 0.769, "formation_energy_eV_per_atom": -0.207, "structure_is_from": "the Materials Project"}, {"formula": "Nb2Co", "space_group": "I4/mcm", "share_of_atoms": 0.231, "formation_energy_eV_per_atom": -0.094, "structure_is_by_analogy": true}], "energy_above_that_mixture_meV_per_atom": 40}, "structure": {"cell": {"a": 4.943, "c": 26.271}, "sites": [["Ta", "3a", 0, 0, 0], ["Ta", "6c", 0, 0, 0.1659], ["Ta", "6c", 0, 0, 0.4498], ["Nb", "6c", 0, 0, 0.3455], ["Co", "18h", 0.163, 0.837, 0.7458]], "relaxed_in": "r²SCAN", "before_relaxation": {"source": "a calculated one from the Open Quantum Materials Database", "space_group": "R-3m", "cell": {"a": 4.952, "c": 26.216}, "sites": [["Ta", "3a", 0, 0, 0], ["Ta", "6c", 0, 0, 0.1666], ["Ta", "6c", 0, 0, 0.4496], ["Nb", "6c", 0, 0, 0.3461], ["Co", "18h", 0.1631, 0.8369, 0.7458]]}}, "notes_on_the_results": {"notes": ["The relaxed crystal is itself among the listed phases, one from OQMD.", "The magnetic order is undecided, since the lowest states are too close to rank with confidence.", "In its magnetic order, a distortion strains the crystal by up to 1.3% and shifts atoms by up to 0.01 Å, which is averaged out in the structure that is given."]}, "run_times": {"relaxation_and_ground_state": ["The learned potential PET-OMat, first guess at the structure, which DFT may not use (13 atoms): 8 s on 4 vCPUs (AMD EPYC).", "r²SCAN single point, 7 runs (13 atoms): from 11 s (256 k-points, light settings) to 39 s (196 k-points, spin-polarised, light settings) on 4 vCPUs (AMD EPYC), summing to 2.4 min.", "r²SCAN single point, 12 runs (spin-polarised): from 12 s (13 atoms, 196 k-points, light settings) to 4.0 min (13 atoms, 500 k-points) on 16 vCPUs, summing to 12 min.", "r²SCAN relaxation, 5 runs (13 atoms): from 13 s (256 k-points, 6 steps) to 5.8 min (500 k-points, spin-polarised, 8 steps) on 16 vCPUs, summing to 11 min.", "r²SCAN single point (13 atoms, 50 k-points, spin-polarised): 2.0 min on 4 vCPUs (AMD EPYC).", "r²SCAN single point with band energies (13 atoms, 500 k-points, bands at 339 k-points, spin-polarised): 89 s on 16 vCPUs (AMD EPYC).", "r²SCAN single point with density of states (13 atoms, 108 k-points, 864-point k-mesh for the density of states, spin-polarised): 44 s on 16 vCPUs (AMD EPYC).", "r²SCAN+SOC single point with density of states (13 atoms, 108 k-points, 864-point k-mesh for the density of states): 2.7 min on 16 vCPUs (Intel Xeon).", "Together these used 7.7 vCPU-hours."]}}